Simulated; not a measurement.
{"formula": "HfTiSn", "space_group": "P-62m", "property": "plasma frequency and Fermi velocity", "method": {"name": "r²SCAN", "program": "The DFT code and BoltzTraP2 26.3.1", "known_error": "In our tests on 28 metals, its plasma frequencies missed the measured ones by 13% in the median and were mostly too high, most of all in the magnets Fe and FeSn, at 1.7 and 2.6 times the measured."}, "notes": ["BoltzTraP2 interpolated the bands from 108 irreducible k-points. The sums over the Fermi surface are at 300 K, without spin–orbit coupling. The plasma frequency is Drude's, unscreened. All electrons are taken to have one mean free path λ, which isn't calculated. Correlations that make electrons heavier are left out."], "values": {"plasma_frequency_eV": 2.52, "rms_fermi_velocity_1e5_m_per_s": 3.16, "resistivity_times_mean_free_path_1e-16_ohm_m2": 25.2, "lowest_plasma_frequency_eV": 1.49, "highest_plasma_frequency_eV": 3.82, "resistivity_times_mean_free_path_along_best_axis_1e-16_ohm_m2": 10.8, "resistivity_times_mean_free_path_along_worst_axis_1e-16_ohm_m2": 74.5}, "structure": {"cell": {"a": 7.434, "c": 3.837}, "sites": [["Hf", "3f", 0.4023, 0, 0], ["Ti", "3g", 0.7445, 0, 0.5], ["Sn", "1a", 0, 0, 0], ["Sn", "2d", "1/3", "2/3", 0.5]], "relaxed_in": "r²SCAN", "starting_structure": "a calculated one from the Open Quantum Materials Database"}, "ground_state": {"method": "r²SCAN", "program": "dft", "energy_above_hull_meV_per_atom": 43, "magnetic_order": "none"}, "notes_on_the_results": {"notes": ["The plasma frequency is 1.49 eV in the ab plane and 3.82 along c, with a root mean square of 2.52. On their own k-mesh, these sums have 0.50 states per eV and atom at the Fermi level.", "The resistivity times λ is 74.5 × 10⁻¹⁶ Ω m² in the ab plane and 10.8 along c, with a harmonic mean of 25.2."]}, "run_times": {"this_property": ["r²SCAN single point with band energies, 2 runs (9 atoms, 270 k-points): 60 s (bands at 56 k-points) and 80 s (bands at 108 k-points) on 4 vCPUs (Intel Xeon).", "r²SCAN single point with band energies (9 atoms, 270 k-points, bands at 320 k-points): 67 s on 16 vCPUs (Intel Xeon).", "BoltzTraP2, band interpolation and Boltzmann transport, 2 runs (9 atoms, 8 bands): 3 s (56 irreducible k-points) and 3 s (108 irreducible k-points) on 4 vCPUs (Intel Xeon).", "Together these used 28 vCPU-minutes."]}}